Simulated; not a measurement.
{"formula": "ZnGa2SiAs4", "space_group": "I-42m", "property": "point defect", "of": {"defect": "Al on Si's site"}, "method": {"name": "r²SCAN supercell at one k-point, searched from several starting structures in PBEsol, corrected for its size, and set against HSE06's band edges", "program": "VASP 6.6.1, with our DFT code for the band edges and the permittivity, and pydefect 0.10.1 for the correction", "known_error": "Twenty-four acceptors' levels were 0.26 eV from measured ones on average, and mostly too deep; formation energies were 0.5 eV off for Schottky and Frenkel pairs, nearly all in halides, and a like calculation of neutral oxygen vacancies was 0.8 eV off."}, "notes": ["Charges from +1 to −1 were calculated, in a supercell of 48 atoms whose images lie 10.5 Å apart. There, at one mean-value k-point, away from Γ, VASP relaxed six defect structures with PBEsol, and then, with r²SCAN, the best at each charge that the defect held. A relaxation stops, often at its first step in the second functional, once it is predicted to gain under 4 meV more in the first or 8 meV in the second, and that gain is counted. One that runs out of steps may have up to 50 meV left. The size correction (after Kumagai and Oba) uses a static permittivity of 13.1.", "Only the nearest neighbours are listed, so longer bonds may be left out.", "The remaining notes are on the crystal's structure and ground state.", "The gap in r²SCAN is typically 20 to 30% too narrow, by our tests."], "values": {"host_band_gap_eV": 1.68, "stable_charges": [0, -1], "transition_levels": [{"charges": "0/-1", "above_valence_band_eV": 0.02, "below_conduction_band_eV": 1.66, "kind": "shallow acceptor"}], "formation_energy_with_fermi_level_at_valence_band_top_eV": {"0": 0.59, "-1": 0.61}, "formation_energy_with_fermi_level_in_mid_gap_eV": -0.23, "growth_for_these_energies": {"favours_the_defect": "most", "chemical_potentials_from_elements_at_0_K_eV": {"Al": -1.02, "Si": -0.45}, "in_equilibrium_with": ["solid GaAs from the Materials Project", "solid AlAs from the Materials Project", "solid Zn₃As₂ from the Materials Project", "solid ZnAs₂ from the Materials Project"]}}, "structure": {"cell": {"a": 5.637, "c": 11.126}, "sites": [["Zn", "2a", 0, 0, 0], ["Ga", "4d", 0, 0.5, 0.25], ["Si", "2b", 0, 0, 0.5], ["As", "8i", 0.2435, 0.2435, 0.3781]], "relaxed_in": "r²SCAN", "starting_structure": "a calculated one from the Alexandria database"}, "ground_state": {"method": "r²SCAN", "program": "our DFT code", "energy_above_hull_meV_per_atom": 1, "magnetic_order": "none"}, "notes_on_the_results": {"notes": ["Aligned by the mean electrostatic potential, HSE06's valence-band top lies 0.19 eV below r²SCAN's, and its conduction-band bottom 0.22 eV above r²SCAN's, whose gap is 1.27 eV with the supercell's settings. Unless it is said below, a deep level stays put while those edges move, so its depth changes by that edge's shift.", "The level (0/−1) is shallow: no deeper state of its hole was found by a search that began in PBEsol, and a hydrogen-like model with a calculated band mass of 0.29 free-electron masses binds it by roughly 0.023 eV.", "At a charge of −1, it has 4 As at 2.42 Å, where Si had 4 As at 2.37 Å.", "With the Fermi level less than 1.07 eV below the conduction-band bottom its energy is below zero, so it would form until it had pushed the Fermi level back."]}, "run_times": {"this_property": ["Our DFT code, r²SCAN single point (8 atoms, 75 k-points): 11 s on 4 vCPUs (AMD EPYC).", "Our DFT code, HSE06 single point with band energies (8 atoms, 5×5×5 k-mesh, bands at 3 k-points): 82 s on 16 vCPUs (AMD EPYC).", "Our DFT code, r²SCAN single point with band energies (8 atoms, 5×5×5 k-mesh, bands at 4 k-points): 11 s on 4 vCPUs (AMD EPYC).", "Our DFT code, r²SCAN DFPT Γ-point phonons, permittivity and Born charges with their ground state (8 atoms, 147 k-points, 8×8×8 k-mesh for the density and further k-points of its own for the field's response): 42 s on 16 vCPUs (AMD EPYC).", "pydefect, finite-size charge corrections, 5 runs: 2 to 11 s each on 4 vCPUs (AMD EPYC), summing to 22 s.", "Its runs, timed or not, include those on the perfect crystal, and any on an element, but not those behind its hull of competing phases."]}}